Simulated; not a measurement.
{"formula": "ReTc2N", "space_group": "P-6m2", "property": "relaxed structure and formation energy", "method": {"name": "r²SCAN", "program": "dft", "known_error": "On compounds other than oxides and halides in our tests, it missed measured formation enthalpies by 0.06 eV per atom and volumes by 1.6% on average. Its competing phases and elements may have used any of our builds. Put on one zero, their energies agreed within 0.13 meV per atom in nine of ten, but about one magnetic run in fifty ended in another state."}, "notes": ["A learned potential took the relaxation's first steps, and DFT finished it. No distortion of lower symmetry was looked for, except any that an order of spins or orbitals brings, so the crystal may be unstable against one.", "The values with spin–orbit coupling rest on a further run, with no atom moved. All the others leave it out.", "The hull is built from a list of measured and predicted phases of these elements, in the same method. Most of those were relaxed by a learned potential and then loosely by DFT, which in a few left the potential's cell as it was.", "In our tests the cohesive energies of 22 transition metals missed by 0.4 eV per atom on average, and a compound carries its elements' errors in proportion.", "The density takes Tc's mass number as 98.", "The states at the Fermi level are averaged over about 0.1 eV.", "The formation energy is relative to hcp Re, hcp Tc and N₂ molecules.", "Our list of phases has no other structure of this formula, so none was compared.", "Technetium has no stable isotope, so this crystal is radioactive."], "values": {"formation_energy_eV_per_atom": -0.225, "energy_above_hull_meV_per_atom": 0, "cohesive_energy_eV_per_atom": 6.44, "band_gap_eV": 0.0, "states_at_fermi_level_per_eV_per_atom": 0.44, "unenhanced_sommerfeld_coefficient_mJ_per_K2_per_mol_of_atoms": 1.04, "density_g_per_cm3": 13.7, "volume_Å3_per_atom": 12.0, "magnetic_order": "none", "formation_energy_with_spin_orbit_eV_per_atom": -0.216, "band_gap_with_spin_orbit_eV": 0.0, "states_at_fermi_level_with_spin_orbit_per_eV_per_atom": 0.45, "dimensions_of_bonding": 3, "is_polar": false, "nearest_neighbours_Å": {"Tc–N": 2.13, "Re–Tc": 2.69}, "neighbours": {"Re": "6 Tc at 2.69 Å and 6 Re at 2.80 Å [anticuboctahedron]", "Tc": "3 N at 2.13 Å, 3 Re at 2.69 Å and 7 Tc (1 at 2.76 and 6 at 2.80 Å)", "N": "6 Tc at 2.13 Å [NTc₆ trigonal prism]"}, "lowest_mixture_of_other_formulas": [{"formula": "Tc3N", "space_group": "P-6m2", "share_of_atoms": 0.667, "formation_energy_eV_per_atom": -0.202, "structure_is_from": "the Materials Project"}, {"formula": "Re3N", "space_group": "P-6m2", "share_of_atoms": 0.333, "formation_energy_eV_per_atom": -0.103, "structure_is_from": "the Materials Project"}], "energy_above_that_mixture_meV_per_atom": -57}, "structure": {"cell": {"a": 2.802, "c": 7.061}, "sites": [["Re", "1a", 0, 0, 0], ["Tc", "2h", "1/3", "2/3", 0.3043], ["N", "1b", 0, 0, 0.5]], "relaxed_in": "r²SCAN", "before_relaxation": {"source": "a calculated one from the Open Quantum Materials Database", "space_group": "P-6m2", "cell": {"a": 2.819, "c": 7.108}, "sites": [["Re", "1a", 0, 0, 0], ["Tc", "2h", "1/3", "2/3", 0.3041], ["N", "1b", 0, 0, 0.5]]}}, "notes_on_the_results": {"notes": ["Through its 3 N, Tc shares a face with 1 Tc, and corners with 12 Tc (Tc–N–Tc 82 to 135°). That count leaves out Re.", "The relaxed crystal is itself among the listed phases, one from OQMD.", "No lower state came from starting with parallel spins."]}, "run_times": {"relaxation_and_ground_state": ["The learned potential PET-MAD, first guess at the structure, which DFT may not use (4 atoms): 11 s on 4 vCPUs (AMD EPYC).", "r²SCAN single point, 4 runs (4 atoms): from 8 s (256 k-points, spin-polarised) to 11 s (845 k-points, light settings) on 4 vCPUs (Intel Xeon), summing to 40 s.", "r²SCAN relaxation (4 atoms, 1,014 k-points, 5 steps): 10 s on 4 vCPUs (Intel Xeon).", "r²SCAN relaxation (4 atoms, 5,760 k-points, 5 steps): 15 s on 16 vCPUs (Intel Xeon).", "r²SCAN single point with band energies (4 atoms, 1,176 k-points, bands at 356 k-points): 13 s on 4 vCPUs (Intel Xeon).", "r²SCAN single point with density of states (4 atoms, 3,200 k-points): 18 s on 4 vCPUs (Intel Xeon).", "r²SCAN+SOC single point with density of states (4 atoms, 3,200 k-points): 31 s on 16 vCPUs (Intel Xeon).", "Together these used 18 vCPU-minutes."]}}